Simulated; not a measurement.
{"formula": "SrLa2P2N6", "space_group": "P-1", "property": "electric field gradients and quadrupole couplings", "method": {"name": "r²SCAN", "program": "dft", "known_error": "In our tests on 74 crystals, 83 quadrupole couplings of various elements lay typically 10% from the measured ones, and within 25% four times in five, though small ones can be far off."}, "notes": ["The gradients are for atoms at rest. Vzz is the tensor's principal value of largest size. A coupling is the size of eQVzz/h, for the isotope's tabulated quadrupole moment Q (Stone, IAEA, INDC(NDS)-0833, 2021). A site's number counts its element's sites in the structure's order.", "The remaining notes are on the crystal's structure and ground state.", "The gap in r²SCAN is typically 20 to 30% too narrow, by our tests."], "caution": "Some of these results are doubtful; see the notes after them.", "values": {"sites": {"Sr": {"Vzz_1e21_V_per_m2": -6.02, "asymmetry": 0.84, "isotope": "87Sr", "quadrupole_coupling_size_MHz": 44.4, "highest_NQR_line_MHz": 6.96}, "La": {"Vzz_1e21_V_per_m2": -8.41, "asymmetry": 0.96, "isotope": "139La", "quadrupole_coupling_size_MHz": 41.9, "highest_NQR_line_MHz": 8.08}, "P": {"Vzz_1e21_V_per_m2": 10.2, "asymmetry": 0.3}, "N1": {"Vzz_1e21_V_per_m2": -3.55, "asymmetry": 0.32, "Vzz_axis": "at 85° to its shortest bond (to P)", "isotope": "14N", "quadrupole_coupling_size_MHz": 1.76, "highest_NQR_line_MHz": 1.46}, "N2": {"Vzz_1e21_V_per_m2": -4.2, "asymmetry": 0.09, "Vzz_axis": "at 85° to its shortest bond (to P)", "isotope": "14N", "quadrupole_coupling_size_MHz": 2.08, "highest_NQR_line_MHz": 1.61}, "N3": {"Vzz_1e21_V_per_m2": -3.86, "asymmetry": 0.07, "Vzz_axis": "at 88° to its shortest bond (to P)", "isotope": "14N", "quadrupole_coupling_size_MHz": 1.91, "highest_NQR_line_MHz": 1.47}}}, "structure": {"cell": {"a": 5.476, "b": 5.947, "c": 6.585, "alpha": 112.01, "beta": 95.92, "gamma": 115.81}, "sites": [["Sr", "1a", 0, 0, 0], ["La", "2i", 0.2547, 0.4295, 0.6726], ["P", "2i", 0.3324, 0.7738, 0.2626], ["N", "2i", 0.2044, 0.5124, 0.3176], ["N", "2i", 0.207, 0.9748, 0.3478], ["N", "2i", 0.4708, 0.2094, 0.8932]], "relaxed_in": "r²SCAN", "starting_structure": "a calculated one from the Alexandria database"}, "ground_state": {"method": "r²SCAN", "program": "dft", "energy_above_hull_meV_per_atom": 111, "magnetic_order": "none"}, "notes_on_the_results": {"notes": ["By Löwdin's projections, N1's p orbital along the axis of Vzz holds 1.55 electrons, and the two across it 1.39 each on average; N2's p orbital along the axis of Vzz holds 1.56 electrons, and the two across it 1.38 each on average; N3's p orbital along the axis of Vzz holds 1.56 electrons, and the two across it 1.38 each on average. These counts move charge from anions to cations, so they compare only between sites with like neighbours, and to about 0.03 electron. In our tests an imbalance of under 0.2 electron followed the gradient poorly.", "Where the asymmetry is near 1, Vzz's sign and axis say little."]}, "run_times": {"this_property": ["r²SCAN single point with electric field gradients (11 atoms, 240 k-points): 8 s on 16 vCPUs (Intel Xeon).", "r²SCAN single point (11 atoms, 240 k-points): 11 s on 16 vCPUs (Intel Xeon).", "Together these used 5.1 vCPU-minutes."]}}